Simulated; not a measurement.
{"formula": "Ta7Mo", "space_group": "Cmmm", "property": "optical response and colour of a metal", "method": {"name": "r²SCAN", "program": "dft", "known_error": "In our tests on 21 metals, its reflectance near 633 nm missed the measured one by 4 percentage points in the median, but by 19 to 28 in copper, TiN and AuAl₂, and in an earlier test by 38 in VN."}, "notes": ["The spectrum is that of independent particles, without local fields or spin–orbit coupling. The free electrons' damping isn't calculated, but taken as 0.1 eV. The transitions between bands are smeared by 0.1 eV, and their lifetimes, which would smooth peaks and dips, are left out.", "A reflectance is a flat surface's at normal incidence, and the colour is that of its mirror reflection in daylight. They and ε are means over polarisations. The film is free-standing and has that mean ε, and the sunlight is AM1.5G. The sphere is far smaller than the wavelength, and a value for a range is a mean over photon energy. The dip is the lowest clear local minimum from 390 to 750 nm, and its place is only rough.", "The lowest plasmon is taken as the first energy at which ε₁ rises through zero with an ε₂ under 2, or under 5 if that zero is sharp. The strongest peak of energy loss can lie far higher. Over 8 eV ε₁ often grazes zero, so the plasmon can be many eV wide, and another zero could have counted. Its energy hasn't been tested against measurement."], "structure": {"cell": {"a": 6.584, "b": 13.146, "c": 3.273}, "sites": [["Ta", "2a", 0, 0, 0], ["Ta", "4i", 0, 0.2455, 0], ["Ta", "8q", 0.2419, 0.378, 0.5], ["Mo", "2b", 0.5, 0, 0]], "relaxed_in": "r²SCAN", "starting_structure": "a calculated one from the Alexandria database"}, "values": {"unscreened_plasma_energy_of_free_electrons_eV": 7.2, "least_unscreened_plasma_energy_over_polarisations_eV": 6.54, "polarisation_of_plasmon_and_onset": "along c", "lowest_plasmon_eV": 22.15, "interband_onset_eV": null, "reflectance_percent": {"450 nm": 46, "550 nm": 44, "633 nm": 48, "650 nm": 50}, "permittivity_at_633_nm": {"ε1": -1.6, "ε2": 12}, "dip_in_reflectance": {"wavelength_nm": 550, "reflectance_percent": 44}, "interband_ε2": {"0.5 eV": 81, "0.75 eV": 28, "1 eV": 15, "1.25 eV": 11, "1.5 eV": 10, "2 eV": 12, "3 eV": 17, "5 eV": 15}, "plasmonic_quality_−ε1/ε2_at_633_nm": 0.14, "colour_CIELAB": {"L*": 73, "a*": 3, "b*": -1, "C*": 3}, "sunlight_absorbed_by_an_opaque_piece_percent": 34, "daylight_through_a_10_nm_film_percent": 32, "width_of_hyperbolic_range_eV": 0.0, "absorption_of_a_small_sphere_in_water_um2_per_um3": {"400 to 700 nm": 15, "700 to 1350 nm": 5.2}, "mean_interband_ε2_from_800_to_2500_nm": 23}, "ground_state": {"method": "r²SCAN", "program": "dft", "energy_above_hull_meV_per_atom": 17, "magnetic_order": "none"}, "notes_on_the_results": {"notes": ["The free electrons' plasma energy is 7.20 eV (7.4 along a, 6.5 along b and 7.6 along c). The plasmon is given for light polarised along c, where the crystal conducts best. That polarisation's ε₁ first rises through zero at 2.06 eV, but with an ε₂ of 12 that is too damped to count as a plasmon. The lowest zero that is sharp, or has little loss, is the plasmon at 22.15 eV.", "Up to 8 eV, the mean ε₂ of the transitions between bands has local peaks of 17 at 3.3 eV and 19 at 5.7 eV. For light polarised along c, the ε₂ of the transitions between bands is already over 1 at 0.3 eV, the lowest energy that is looked at, so no onset is given. A clear window, in which it stays under 1 just above the plasmon, is looked for only where the plasmon lies under 5 eV.", "Between 0.5 and 5 eV, a small sphere of it in water absorbs with its most prominent peak at 1.92 eV, where its cross-section for each volume is 17 μm² per μm³ and ε is −3.2 + 12i for the polarisation that absorbs most. By 5 eV that cross-section has risen further, to 30. The sphere's plasmon needs ε₁ near −3.5 and a small ε₂.", "From 4.11 eV to 4.35 eV, ε₁ is negative for one polarisation and positive for another, and that is the widest of several such stretches. But to count as hyperbolic it has to be larger in size than ε₂ in both, and no such range is 0.05 eV wide. Within that stretch it comes nearest at 4.20 eV, where ε is 1.0 + 14i along a, −0.21 + 14i along b and −0.18 + 14i along c."]}, "run_times": {"this_property": ["r²SCAN single point with independent-particle optics (8 atoms, 440 k-points, 220-point k-mesh for the optics, 139 bands, k·p interpolation between the k-points): 1.8 min on 4 vCPUs (AMD EPYC)."]}}